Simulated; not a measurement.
{"formula": "NaBa3MoO6", "space_group": "C2/c", "property": "refractive index and optical absorption", "method": {"name": "r²SCAN+U by independent particles, moved to HSE06's gap, without excitons, local fields, phonons or spin–orbit coupling", "program": "dft", "known_error": "We have no test on magnets, and in our tests on 54 other crystals with direct gaps over 1.2 eV, it missed the refractive index measured below the gap by 3% on average."}, "notes": ["In a magnet one shift for all transitions is crude, and those within an ion's own shell, which colour many such crystals, are missing.", "The onsets share the error of HSE06's gap. In our one test on a magnet of a 4d or 5d metal HSE06's gap was about 2 eV wider than the measured one, and in 44 magnetic insulators of 3d metals it missed by 0.7 eV on average.", "Coordinates of k are in the reciprocal axes of the conventional cell.", "The remaining notes are on the crystal's structure and ground state.", "The gap in r²SCAN+U may be too narrow, but a U on Mo or W can also open a gap in a crystal that is really a metal.", "r²SCAN+U can choose the wrong magnetic order, or give one to a crystal that really has none.", "A U can give moments to a compound with one d electron that really has none, as it does the metal SrVO₃, and VO₂, whose ions really pair.", "With a U, an order of the d orbitals can distort a crystal far more than it really does."], "caution": "Some of these results are doubtful; see the notes after them.", "structure": {"cell": {"a": 9.981, "b": 10.26, "c": 7.039, "beta": 93.04}, "sites": [["Na", "4e", 0, 0.7436, 0.25], ["Ba", "4e", 0, 0.3966, 0.25], ["Ba", "8f", 0.1742, 0.0708, 0.3948], ["Mo", "4c", 0.25, 0.25, 0], ["O", "8f", 0.0743, 0.1568, 0.0477], ["O", "8f", 0.1437, 0.4122, 0.9192], ["O", "8f", 0.2373, 0.189, 0.7406]], "relaxed_in": "r²SCAN+U (U = 2.7 eV on Mo)", "starting_structure": "a guess, made by putting other elements into another crystal's structure, and relaxing or resizing it with learned potentials"}, "values": {"refractive_index_at_long_wavelengths": 2.1, "electronic_permittivity": 4.42, "refractive_index_at_589_nm": 1.95, "refractive_index_at_589_nm_by_polarisation": {"at 37° from a": 1.82, "along b": 1.94, "at 34° from c": 2.09}, "birefringence_at_long_wavelengths": 0.042, "birefringence_at_589_nm": 0.275, "abbe_number": null, "onset_of_direct_absorption_at_1_per_μm_eV": 1.8, "onset_above_band_gap_eV": 0.29, "onset_of_direct_absorption_at_10_per_μm_eV": 3.78, "direct_absorption_at_589_nm_per_μm": 3.0, "efficiency_of_an_ideal_solar_cell_0.5_μm_thick_by_direct_absorption_percent": 11.8}, "ground_state": {"method": "r²SCAN+U", "program": "dft", "energy_above_hull_meV_per_atom": 0, "magnetic_order": "ferromagnetic", "kind_of_order_is_decided_in_this_method": false}, "notes_on_the_results": {"notes": ["Every transition is moved up by 0.40 eV, which makes the least direct gap 1.53 eV, as in HSE06. The band gap in HSE06 is 1.51 eV, and without phonons nothing is absorbed between the two.", "The transition across r²SCAN+U's least direct gap, at the zone-boundary point k = (0, 1, 0), is forbidden or nearly so: its Kane energy 2|p|²/m is under 0.01 eV. No transition at that point up to 3.0 eV higher has a mean Kane energy of 1 eV.", "Some polarisation reaches 1 per μm at 1.75 eV, and at 1.84 eV all of them do, a spread of 0.09 eV. The first polarisation lies at 27° from a and the last at 34° from c, 80° apart.", "Up to 9 eV, the mean ε₂, smoothed by 0.1 eV, has peaks of 0.92 at 2.0 eV, 3.4 at 4.6 eV and 5.7 at 8.5 eV.", "Light of 589 nm lies above the direct gap, so the index there is the real part of a complex one, which we haven't tested and which can change fast with the wavelength. The mean index doesn't rise from 656 nm to 486, where it is 2.34 and 2.17, so it has no Abbe number.", "Sunlight (AM1.5G) offers 28.8 mA/cm² above the band gap of 1.51 eV, of which a film 500 nm thick on a mirror, with no reflection at its front, absorbs 10.8. With only the radiative loss of a perfect absorber with that gap, a film's efficiency would be 11.8%.", "HSE06 can hold up moments and open a false gap in a compound of a 4d or 5d metal that is really a metal, as many ruthenates and molybdates are.", "The remaining notes are on the crystal's structure and ground state.", "The crystal's relaxation began in space group R-3c with 22 atoms in the primitive cell, and didn't keep that symmetry.", "The magnetic order is undecided, since the lowest states are too close to rank with confidence.", "The gap depends on the order: in r²SCAN+U and on the same k-points, another state, with opposed spins and no net moment, has a gap that is 0.16 eV wider."]}, "run_times": {"this_property": ["HSE06 single point with band energies, 2 runs (22 atoms, 3×3×3 k-mesh, bands at 6 k-points, spin-polarised): 48 s to 2.8 min each on 16 vCPUs.", "PBEsol+U single point, 2 runs (22 atoms, 8 k-points, spin-polarised): 21 to 24 s each on 4 vCPUs (Intel Xeon).", "PBEsol+U search for the lowest filling of the orbitals (22 atoms, 8 k-points, spin-polarised, light settings): 4.5 min on 4 vCPUs (Intel Xeon).", "r²SCAN+U single point with independent-particle optics (22 atoms, 128 k-points, 204 bands, k·p interpolation between the k-points, spin-polarised): 2.1 min on 16 vCPUs (Intel Xeon).", "r²SCAN+U single point with independent-particle optics (22 atoms, 128 k-points, 1 k-point for the optics, 70 empty bands, spin-polarised): 2.5 min on 16 vCPUs (Intel Xeon).", "Together these used 2.5 vCPU-hours."]}}